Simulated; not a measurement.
{"formula": "BaCO3", "space_group": "C2/c", "property": "electric field gradients and quadrupole couplings", "method": {"name": "r²SCAN", "program": "dft", "known_error": "In our tests on 74 crystals, 83 quadrupole couplings of various elements lay typically 10% from the measured ones, and within 25% four times in five, though small ones can be far off."}, "notes": ["The gradients are for atoms at rest. Vzz is the tensor's principal value of largest size. A coupling is the size of eQVzz/h, for the isotope's tabulated quadrupole moment Q (Stone, IAEA, INDC(NDS)-0833, 2021). A site's number counts its element's sites in the structure's order.", "The remaining notes are on the crystal's structure and ground state.", "The gap in r²SCAN is typically 20 to 30% too narrow, by our tests."], "caution": "Some of these results are doubtful; see the notes after them.", "values": {"sites": {"Ba1": {"Vzz_1e21_V_per_m2": -3.1, "asymmetry": 0.17, "isotope": "137Ba", "quadrupole_coupling_size_MHz": 17.7, "highest_NQR_line_MHz": 8.88}, "Ba2": {"Vzz_1e21_V_per_m2": -5.55, "asymmetry": 0.8, "isotope": "137Ba", "quadrupole_coupling_size_MHz": 31.7, "highest_NQR_line_MHz": 17.5}, "C": {"Vzz_1e21_V_per_m2": 3.04, "asymmetry": 0.04}, "O1": {"Vzz_1e21_V_per_m2": 11.7, "asymmetry": 0.92, "Vzz_axis": "towards a neighbouring C", "isotope": "17O", "quadrupole_coupling_size_MHz": 7.25, "highest_NQR_line_MHz": 1.94}, "O2": {"Vzz_1e21_V_per_m2": 11.5, "asymmetry": 1.0, "isotope": "17O", "quadrupole_coupling_size_MHz": 7.12, "highest_NQR_line_MHz": 1.89}, "O3": {"Vzz_1e21_V_per_m2": -11.9, "asymmetry": 0.97, "isotope": "17O", "quadrupole_coupling_size_MHz": 7.34, "highest_NQR_line_MHz": 1.95}}}, "structure": {"cell": {"a": 9.045, "b": 10.415, "c": 7.331, "beta": 112.7}, "sites": [["Ba", "4e", 0, 0.1019, 0.25], ["Ba", "4e", 0, 0.644, 0.25], ["C", "8f", 0.2474, 0.3788, 0.2074], ["O", "8f", 0.1159, 0.1246, 0.6453], ["O", "8f", 0.1697, 0.274, 0.1436], ["O", "8f", 0.1925, 0.4862, 0.1197]], "relaxed_in": "r²SCAN", "starting_structure": "a calculated one from the Alexandria database"}, "ground_state": {"method": "r²SCAN", "program": "dft", "energy_above_hull_meV_per_atom": 28, "magnetic_order": "none"}, "notes_on_the_results": {"notes": ["By Löwdin's projections, O1's p orbital along the axis of Vzz holds 1.42 electrons, and the two across it 1.72 each on average; O2's p orbital along the axis of Vzz holds 1.43 electrons, and the two across it 1.72 each on average; O3's p orbital along the axis of Vzz holds 1.80 electrons, and the two across it 1.53 each on average. These counts move charge from anions to cations, so they compare only between sites with like neighbours, and to about 0.03 electron. In our tests such counts followed large changes of a gradient, but not always those of about 10%.", "Where the asymmetry is near 1, Vzz's sign and axis say little.", "The remaining notes are on the crystal's structure and ground state.", "The crystal lies 28 meV per atom above another structure of this formula, a measured one (COD 9013804) in space group Pnma."]}, "run_times": {"this_property": ["r²SCAN single point with electric field gradients (20 atoms, 120 k-points): 9 s on 16 vCPUs (Intel Xeon).", "r²SCAN single point (20 atoms, 120 k-points): 11 s on 16 vCPUs (Intel Xeon).", "Together these used 5.3 vCPU-minutes."]}}